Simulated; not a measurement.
{"formula": "TiCoSb", "space_group": "F-43m", "property": "relaxed structure and ground state", "method": {"name": "revPBE+D3", "program": "dft", "in_general": "The crystal is relaxed with density functional theory in a plane-wave PAW code, using revPBE+D3, with spin. That is revPBE, a GGA functional, with the D3(BJ) correction for dispersion forces. DFT starts from a learned potential's guess (PET-MAD or PET-OMat) where that lies near the starting structure, and from the starting structure too where the guess goes far. A few collinear magnetic orders are tried wherever a moment survives, and the relaxation keeps the starting symmetry unless such an order lowers it. All this is at 0 K, for perfectly ordered crystals, without zero-point energy, spin–orbit coupling or a Hubbard U."}, "values": {"volume_Å3_per_atom": 16.15, "density_g_per_cm3": 7.83, "formation_energy_eV_per_atom": -0.722, "band_gap_eV": 1.14, "least_direct_gap_eV": 1.85, "magnetic_order": "none"}, "structure": {"cell": {"a": 5.787}, "sites": [["Ti", "4a", 0, 0, 0], ["Co", "4c", 0.25, 0.25, 0.25], ["Sb", "4b", 0.5, 0.5, 0.5]], "relaxed_in": "revPBE+D3", "starting_structure": "a calculated one from the Materials Project", "before_relaxation": {"space_group": "F-43m", "cell": {"a": 5.857}, "sites": [["Ti", "4a", 0, 0, 0], ["Co", "4c", 0.25, 0.25, 0.25], ["Sb", "4b", 0.5, 0.5, 0.5]]}}, "notes_on_the_results": {"notes": ["Relaxed TiCoSb: space group F-43m, 3 atoms in the primitive cell, 16.15 Å³ per atom, 7.83 g/cm³", "Neighbours: Ti has 4 Co at 2.51 Å and 6 Sb at 2.89 Å. Co has 4 Sb at 2.51 Å and 4 Ti at 2.51 Å. Sb has 4 Co at 2.51 Å and 6 Ti at 2.89 Å.", "Formation energy: −0.722 eV per atom, from ω-Ti (space group P6/mmm; revPBE+D3 puts this form 19 meV per atom lower than hcp Ti), ferromagnetic hcp Co (space group P6_3/mmc) and rhombohedral Sb (space group R-3m).", "Magnetism: no moments survive from a start with parallel spins.", "Band gap (revPBE+D3): 1.14 eV, indirect, from Γ to X. The least direct gap is 1.85 eV, at a point near k = (0.21, 0.21, 0). Here k is in the reciprocal axes of the conventional cell."]}, "run_times": {"this_calculation": ["revPBE+D3 single point, 2 runs (3 atoms): 4 s (6×6×6 k-mesh, spin-polarised) and 4 s (9×9×9 k-mesh) on 4 vCPUs (AMD EPYC).", "revPBE+D3 relaxation (3 atoms, 6×6×6 k-mesh, 4 steps): 4 s on 4 vCPUs (AMD EPYC).", "revPBE+D3 single point with band energies, 3 runs (3 atoms, 6×6×6 k-mesh): from 4 s (bands at 46 k-points) to 4 s (bands at 19 k-points) on 4 vCPUs, summing to 12 s.", "s-dftd3, D3 dispersion energies at several volumes (3 atoms): 1 s on 4 vCPUs (AMD EPYC).", "Together these used 1.7 vCPU-minutes."]}}